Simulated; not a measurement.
{"formula": "K4P21I", "space_group": "Cmcm", "property": "band gap", "method": {"name": "HSE06, without phonons or spin–orbit coupling, but for the values that name the coupling", "program": "dft", "known_error": "In our tests on 150 semiconductors to which it gave 1 to 4 eV, HSE06 missed the measured gap by 0.3 eV on average, and was up to about 1 eV too narrow in ionic ones."}, "notes": ["HSE06's band edges were sought on its k-mesh, at points where the ground state's bands lie at or near their edges, and where its own levels pointed to a narrower gap. So a place that symmetry doesn't fix is usually taken from those bands, and is only rough.", "The change that spin–orbit coupling makes to the gap is from HSE06 made self-consistent with it.", "Coordinates of k are in the reciprocal axes of the conventional cell."], "values": {"band_gap_eV": 1.79, "gap_type": "indirect", "valence_top_at": "zone-boundary point k = (0.5, 0.5, 0)", "conduction_bottom_at": "zone-boundary point k = (1, 0, 0)", "least_direct_gap_eV": 1.93, "least_direct_gap_at": "near k = (0.67, 0.17, 0)", "band_gap_with_spin_orbit_eV": 1.79, "least_direct_gap_with_spin_orbit_eV": 1.93}, "structure": {"cell": {"a": 21.839, "b": 12.762, "c": 9.739}, "sites": [["K", "8e", 0.1209, 0, 0], ["K", "8g", 0.0866, 0.3347, 0.25], ["P", "4c", 0, 0.5352, 0.25], ["P", "8f", 0, 0.3543, 0.5843], ["P", "8g", 0.1749, 0.5495, 0.25], ["P", "8g", 0.2193, 0.2261, 0.25], ["P", "8g", 0.227, 0.0582, 0.25], ["P", "16h", 0.0745, 0.2423, 0.6337], ["P", "16h", 0.1509, 0.3433, 0.5743], ["P", "16h", 0.2208, 0.2172, 0.583], ["I", "4c", 0, 0.0939, 0.25]], "relaxed_in": "r²SCAN+rVV10", "starting_structure": "a measured one from the Crystallography Open Database"}, "ground_state": {"method": "r²SCAN+rVV10", "program": "dft", "energy_above_hull_meV_per_atom": 0, "band_gap_eV": 1.27, "band_gap_with_spin_orbit_eV": 1.27, "magnetic_order": "none"}, "notes_on_the_results": {"notes": ["At their nearest, the two edges' k-points lie 0.29 Å⁻¹ apart."]}, "run_times": {"this_property": ["HSE06 single point with band energies, 2 runs (52 atoms, 4 k-points): 33 s (bands at 2 k-points) and 37 s (bands at 4 k-points) on 32 vCPUs (AMD EPYC).", "HSE06+SOC single point with band energies (52 atoms, 4 k-points, bands at 2 k-points): 4.1 min on 32 vCPUs (AMD EPYC).", "Together these used 2.8 vCPU-hours."]}}